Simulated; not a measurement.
{"formula": "Pd3Au7", "space_group": "C2/m", "property": "electric field gradients and quadrupole couplings", "method": {"name": "r²SCAN", "program": "our DFT code", "known_error": "These runs use's own PAW data, which differ from the ground state's."}, "notes": ["The gradients are for atoms at rest. Vzz is the tensor's principal value of largest size. A coupling is the size of eQVzz/h, for the isotope's tabulated quadrupole moment Q (Stone, IAEA, INDC(NDS)-0833, 2021). A site's number counts its element's sites in the structure's order.", "Spin–orbit coupling is left out, which can move the gradients at and beside Au. In our tests it moved some heavy elements' by next to nothing, and Bi's in Bi₂Se₃ by over half."], "caution": "Some of these results are doubtful; see the notes after them.", "structure": {"cell": {"a": 14.585, "b": 4.098, "c": 5.718, "beta": 102.4}, "sites": [["Pd", "2a", 0, 0, 0], ["Pd", "4i", 0.2001, 0, 0.6028], ["Au", "2c", 0, 0, 0.5], ["Au", "4i", 0.2002, 0, 0.1056], ["Au", "4i", 0.398, 0, 0.6958], ["Au", "4i", 0.4002, 0, 0.1972]], "relaxed_in": "r²SCAN", "starting_structure": "a calculated one from the Alexandria database"}, "values": {"sites": {"Pd1": {"Vzz_1e21_V_per_m2": null}, "Pd2": {"Vzz_1e21_V_per_m2": 0.47, "asymmetry": 0.22, "isotope": "105Pd", "quadrupole_coupling_size_MHz": 7.52, "highest_NQR_line_MHz": 2.24}, "Au1": {"Vzz_1e21_V_per_m2": 3.06, "asymmetry": 0.19, "Vzz_axis": "along b", "isotope": "197Au", "quadrupole_coupling_size_MHz": 40.5, "highest_NQR_line_MHz": 20.4}, "Au2": {"Vzz_1e21_V_per_m2": -1.32, "asymmetry": 0.58, "Vzz_axis": "at 48° to its shortest bond (to Pd)", "isotope": "197Au", "quadrupole_coupling_size_MHz": 17.5, "highest_NQR_line_MHz": 9.21}, "Au3": {"Vzz_1e21_V_per_m2": 2.58, "asymmetry": 0.02, "Vzz_axis": "at 45° to its shortest bond (to Pd)", "isotope": "197Au", "quadrupole_coupling_size_MHz": 34.1, "highest_NQR_line_MHz": 17.1}, "Au4": {"Vzz_1e21_V_per_m2": 2.8, "asymmetry": 0.09, "Vzz_axis": "at 46° to its shortest bond (to Au)", "isotope": "197Au", "quadrupole_coupling_size_MHz": 37.0, "highest_NQR_line_MHz": 18.5}}}, "ground_state": {"method": "r²SCAN", "program": "our DFT code", "energy_above_hull_meV_per_atom": 5, "magnetic_order": "none"}, "notes_on_the_results": {"notes": ["In 10²¹ V/m², Vzz comes out as −0.83 (asymmetry 0.20) at Pd1. That isn't given as a value, since it changes much with the k-points.", "At Au1, a coarser mesh of k-points changes the gradient by 13%.", "At Au2, a coarser mesh of k-points changes the gradient by 8%.", "At Au3, a coarser mesh of k-points changes the gradient by 6%.", "At Au4, a coarser mesh of k-points changes the gradient by 6%.", "By Löwdin's projections in our DFT code, Au1's d orbitals hold 9.76 electrons, and dxy + dx²−y² − (dxz + dyz)/2 − dz² is +0.01, with z along the axis of Vzz; Au3's d orbitals hold 9.75 electrons, and dxy + dx²−y² − (dxz + dyz)/2 − dz² is +0.01, with z along the axis of Vzz; Au4's d orbitals hold 9.76 electrons, and dxy + dx²−y² − (dxz + dyz)/2 − dz² is +0.01, with z along the axis of Vzz. These counts move charge from anions to cations, so they compare only between sites with like neighbours, and to about 0.03 electron. A positive imbalance makes Vzz more positive, but uneven p orbitals, which aren't counted, often outweigh it.", "The gradient at Pd2 is what is left of large parts that cancel. In our repeats of gradients over 0.3 × 10²¹ V/m² that passed our other checks, our DFT code's and VASP's sizes differed by over a quarter at 3 of 36 sites of Pd.", "The gradient at Au1, Au2, Au3 and Au4 is less sure than the known error says. Those of linear gold(I) were 11 to 38% too small, and those of square-planar gold(III) up to 1.9 mm/s off, most of all where the measured one is near zero.", "At Pd2, a coarser mesh of k-points may change the gradient by up to a quarter, or by 0.04 × 10²¹ V/m² where it is small."]}, "run_times": {"this_property": ["Our DFT code, r²SCAN single point with electric field gradients (10 atoms, 2,520 k-points): 2.1 min on 16 vCPUs (Intel Xeon).", "Our DFT code, r²SCAN single point with electric field gradients on a coarser k-mesh as a check (10 atoms, 1,296 k-points): 34 s on 16 vCPUs (Intel Xeon).", "Our DFT code, r²SCAN single point (10 atoms, 576 k-points): 23 s on 16 vCPUs (AMD EPYC).", "Together these used 48 vCPU-minutes."]}}